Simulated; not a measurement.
{"formula": "YNi2Zn5", "space_group": "Immm", "property": "Bader charges", "method": {"name": "r²SCAN, with Bader's analysis of the density", "program": "our DFT code", "known_error": "In our tests on over 100 crystals, our DFT code's and VASP's mean charges of an element differed by 0.01 e in the median, and by about 0.3 e at most, in perchlorates, where our DFT code's match a calculation with all the electrons."}, "notes": ["A Bader charge is not an oxidation state: in a salt it's usually smaller, and in an alloy it also counts how the atoms share the space.", "Our own script averages the atoms' charges, and gives any maximum of the density on a bond between two like atoms of a non-metal or metalloid to those atoms.", "Electrons between the atoms, as in an electride, count as an atom's unless the density has a maximum there."], "structure": {"cell": {"a": 3.75, "b": 7.119, "c": 9.245}, "sites": [["Y", "2a", 0, 0, 0], ["Ni", "4j", 0.5, 0, 0.2429], ["Zn", "2d", 0.5, 0, 0.5], ["Zn", "8l", 0, 0.186, 0.3461]], "relaxed_in": "r²SCAN", "starting_structure": "a calculated one from the Alexandria database"}, "values": {"mean_charges_e": {"Y": 1.71, "Ni": -0.75, "Zn": -0.04}, "mean_basin_volumes_Å3": {"Y": 16.1, "Ni": 15.6, "Zn": 15.2}}, "ground_state": {"method": "r²SCAN", "program": "our DFT code", "energy_above_hull_meV_per_atom": 85, "magnetic_order": "none"}, "run_times": {"this_property": ["Our DFT code, r²SCAN single point with Bader charges (8 atoms, 864 k-points): 55 s on 4 vCPUs (AMD EPYC)."]}}